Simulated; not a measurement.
{"formula": "AgGaO2", "space_group": "I-42d", "property": "Raman spectrum", "method": {"name": "harmonic modes at Γ, from force constants, Born charges and Raman tensors by perturbation theory in r²SCAN, with Placzek's formula for a powder's areas at 532 nm and 300 K, off resonance", "program": "The DFT code, with our own scripts for the modes, their symmetries and their areas", "known_error": "In our tests on 40 insulators, half of 110 measured Raman lines were met within 1.4%, and nine in ten within 7%."}, "notes": ["Strongest means of largest area. Widths aren't calculated, and a narrow line may stand taller.", "Only a few kinds of bond are examined in naming a mode's motion, so it may also stretch others.", "Polar modes are given at their transverse frequencies, with only the Raman area that is scattered within about 15 cm⁻¹ of those. Their longitudinal and oblique waves scatter at other frequencies, and are left out of the lines, the total and the shares.", "Stability away from Γ wasn't calculated.", "The remaining notes are on the crystal's structure and ground state.", "r²SCAN puts Cu's and Ag's filled d levels too high, so such a compound's gap is typically 0.8 to 1.5 eV too narrow, and can close."], "caution": "Some of these results are doubtful; see the notes after them.", "values": {"lines_allowed_by_symmetry": 13, "strongest_line_cm-1": null, "strongest_line_percent_of_area": null, "strongest_line_efficiency_1e-9_per_cm_per_sr": null, "total_efficiency_1e-9_per_cm_per_sr": null, "lines": [{"frequency_cm-1": 49, "symmetry": "E", "area_percent_of_strongest": null, "kinetic_energy_and_motion": "Ag 86%"}, {"frequency_cm-1": 49, "symmetry": "B1", "area_percent_of_strongest": null, "kinetic_energy_and_motion": "Ag 98%"}, {"frequency_cm-1": 58, "symmetry": "B2", "area_percent_of_strongest": null, "kinetic_energy_and_motion": "Ag 48%, Ga 37%"}, {"frequency_cm-1": 125, "symmetry": "E", "area_percent_of_strongest": null, "kinetic_energy_and_motion": "Ag 46%, Ga 43%"}, {"frequency_cm-1": 230, "symmetry": "E", "area_percent_of_strongest": null, "kinetic_energy_and_motion": "O 58%, Ga 30%"}, {"frequency_cm-1": 246, "symmetry": "E", "area_percent_of_strongest": null, "kinetic_energy_and_motion": "Ga 49%, O 47%"}, {"frequency_cm-1": 257, "symmetry": "B2", "area_percent_of_strongest": null, "kinetic_energy_and_motion": "O 81%, Ga 19%"}, {"frequency_cm-1": 267, "symmetry": "B1", "area_percent_of_strongest": null, "kinetic_energy_and_motion": "Ga 83%, O 15%"}, {"frequency_cm-1": 454, "symmetry": "A1", "area_percent_of_strongest": null, "kinetic_energy_and_motion": "O 100%"}, {"frequency_cm-1": 458, "symmetry": "E", "area_percent_of_strongest": null, "kinetic_energy_and_motion": "O 69%, Ga 31%; stretches Ga–O"}, {"frequency_cm-1": 468, "symmetry": "B1", "area_percent_of_strongest": null, "kinetic_energy_and_motion": "O 84%, Ga 15%; stretches Ga–O"}, {"frequency_cm-1": 672, "symmetry": "B2", "area_percent_of_strongest": null, "kinetic_energy_and_motion": "O 89%; stretches Ga–O"}, {"frequency_cm-1": 690, "symmetry": "E", "area_percent_of_strongest": null, "kinetic_energy_and_motion": "O 89%; stretches Ga–O"}], "optical_modes_by_where_symmetry_allows_them": {"Raman": "A1 + 3B1", "Raman and infrared": "3B2 + 6E", "neither Raman nor infrared": "2A2"}, "mean_electronic_permittivity": 4.95}, "structure": {"cell": {"a": 5.113, "c": 8.275}, "sites": [["Ag", "4a", 0, 0, 0], ["Ga", "4b", 0, 0, 0.5], ["O", "8d", 0.3373, 0.25, 0.125]], "relaxed_in": "r²SCAN", "starting_structure": "a calculated one from the Open Quantum Materials Database"}, "ground_state": {"method": "r²SCAN", "program": "dft", "energy_above_hull_meV_per_atom": 88, "magnetic_order": "none"}, "notes_on_the_results": {"notes": ["In r²SCAN the least direct gap is only 0.57 eV, under our limit of 0.7 eV, below which a response of third order depends strongly on the gap, and may not be converged. So the lines' areas are unsettled, and nothing that rests on them counts as a value.", "Its lines under 50 cm⁻¹ aren't counted among the strongest, in the shares or in the efficiencies. They lie close to the laser's own line, and their areas go nearly as the inverse square of an unsure frequency. As calculated, and in percent of the strongest line above 50 cm⁻¹, those areas are 1 at 49 and under 1 at 49 cm⁻¹.", "By the unsettled areas, the line of largest area above 50 cm⁻¹, at 454 cm⁻¹ and of symmetry A1, has an efficiency of 2826 × 10⁻⁹ per cm and steradian, and 85% of the area of all the transverse lines above 50 cm⁻¹. Together, they have 3324 × 10⁻⁹ per cm and steradian.", "In the vibration at 454 cm⁻¹, with the largest move of an atom taken as 0.1 Å, the first-order changes of length include +0.05 Å for Ga–O (1.84 Å long) and −0.07 Å for Ag–O (2.38 Å long).", "With a least direct gap of only 0.57 eV in r²SCAN, the Raman strengths are rough, and in our test a gap of 1.2 eV gave ZnO the wrong strongest line. They grow fast as a gap narrows, so any error in the gap shows in them, and a laser of 2.33 eV that is near the real gap, or above it, gives other strengths, by resonance.", "The remaining notes are on the crystal's structure and ground state.", "The crystal lies 88 meV per atom above another structure of this formula, one from the Materials Project in space group P6_3/mmc."]}, "run_times": {"this_property": ["r²SCAN DFPT Γ-point phonons, permittivity and Born charges with their ground state (8 atoms, 400 k-points, further k-points of its own for the field's response): 2.1 min on 16 vCPUs (Intel Xeon).", "r²SCAN DFPT Raman tensors and χ⁽²⁾ with their ground state (8 atoms, 5×5×5 k-mesh, 12×12×12 k-mesh for the density and further k-points of its own for the field's response): 3.4 min on 16 vCPUs (Intel Xeon).", "Together these used 87 vCPU-minutes."]}}